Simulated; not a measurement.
{"formula": "C15H21N2P", "space_group": "P-1", "property": "relaxed structure and formation energy", "method": {"name": "r²SCAN+rVV10", "program": "dft", "known_error": "On molecular and organic crystals with hydrogen in our tests, none with a Hubbard U, it put 14 formation energies 0.1 eV per atom below their measured enthalpies, and made volumes 5% too small, on average. Its competing phases and elements may have used any of our builds. Put on one zero, their energies agreed within 0.13 meV per atom in nine of ten, but about one magnetic run in fifty ended in another state."}, "notes": ["A learned potential took the relaxation's first steps, and DFT finished it. No distortion of lower symmetry was looked for, except any that an order of spins or orbitals brings, so the crystal may be unstable against one.", "The hull is built from a list of measured and predicted phases of these elements, in the same method. Most of those were relaxed by a learned potential and then loosely by DFT, which in a few left the potential's cell as it was.", "The formation energy leaves out zero-point energy, which matters with so much hydrogen, and in our tests those of compounds rich in N–H bonds lay 0.06 to 0.19 eV per atom below their measured enthalpies.", "The cohesive energy is relative to free atoms, and not to free molecules.", "An organic compound can lie far above the hull and still keep, since its bonds change only over high barriers.", "The groups are judged by their atoms' distances, and leave out bonds to metals.", "A label such as C1 counts that element's sites, in the structure's order.", "The formation energy is relative to graphite, H₂ molecules, black P (measured enthalpies usually start from red P or else from white P, which lies higher) and N₂ molecules.", "Our list of phases has no other structure of this formula, so none was compared.", "In a crystal of molecules, the gap in r²SCAN+rVV10 was typically 35 to 45% narrower than by G₀W₀ in our tests."], "structure": {"cell": {"a": 8.116, "b": 8.581, "c": 11.619, "alpha": 109.27, "beta": 93.78, "gamma": 107.49}, "sites": [["C", "2i", -0.0174, 0.201, 0.1869], ["C", "2i", 0.0025, 0.3154, 0.3084], ["C", "2i", 0.0323, 0.8974, 0.3259], ["C", "2i", 0.1077, 0.2363, 0.1147], ["C", "2i", 0.1184, 0.443, 0.8665], ["C", "2i", 0.1493, 0.4684, 0.3556], ["C", "2i", 0.2433, 0.3734, 0.6356], ["C", "2i", 0.2582, 0.3888, 0.1624], ["C", "2i", 0.2746, 0.5064, 0.2839], ["C", "2i", 0.3731, 0.0072, 0.6446], ["C", "2i", 0.3901, 0.1049, 0.7715], ["C", "2i", 0.453, 0.881, 0.6056], ["C", "2i", 0.4279, 0.0556, 0.1835], ["C", "2i", 0.4942, 0.0712, 0.8562], ["C", "2i", 0.4481, 0.1531, 0.3095], ["H", "2i", 0.0108, 1.0064, 0.3965], ["H", "2i", 0.0176, 0.4784, 0.825], ["H", "2i", 0.0967, 0.7147, 0.6366], ["H", "2i", 0.07, 0.3905, 0.9362], ["H", "2i", 0.0925, 0.9455, 0.2575], ["H", "2i", 0.1329, 0.9168, 0.8517], ["H", "2i", 0.1219, 0.8498, 0.3678], ["H", "2i", 0.0915, 0.1464, 0.0201], ["H", "2i", 0.1367, 0.4057, 0.5979], ["H", "2i", 0.1672, 0.5607, 0.4496], ["H", "2i", 0.2356, 0.5594, 0.9104], ["H", "2i", 0.2795, 0.2823, 0.5598], ["H", "2i", 0.2968, 0.0301, 0.5755], ["H", "2i", 0.3562, 0.4941, 0.68], ["H", "2i", 0.3568, 0.3477, 0.0009], ["H", "2i", 0.3872, 0.6271, 0.3202], ["H", "2i", 0.3502, 0.0793, 0.1158], ["H", "2i", 0.3857, 0.2515, 0.3398], ["H", "2i", 0.4378, 0.8098, 0.5069], ["H", "2i", 0.4771, 0.5413, 0.1221], ["H", "2i", 0.5101, 0.1456, 0.9545], ["P", "2i", 0.1727, 0.2795, 0.7498], ["N", "2i", 0.3142, 0.2309, 0.8196], ["N", "2i", 0.3866, 0.4183, 0.0942]], "relaxed_in": "r²SCAN+rVV10", "before_relaxation": {"source": "a measured one from the Crystallography Open Database", "space_group": "P-1", "cell": {"a": 8.276, "b": 8.819, "c": 12.045, "alpha": 110.19, "beta": 92.61, "gamma": 106.84}, "sites": [["C", "2i", 0.0024, 0.2, 0.1935], ["C", "2i", 0.0229, 0.3088, 0.31], ["C", "2i", 0.0287, 0.8711, 0.3148], ["C", "2i", 0.1195, 0.2383, 0.1216], ["C", "2i", 0.1248, 0.457, 0.8678], ["C", "2i", 0.1582, 0.4561, 0.3543], ["C", "2i", 0.2385, 0.3781, 0.6435], ["C", "2i", 0.2576, 0.3868, 0.1648], ["C", "2i", 0.2748, 0.4964, 0.2825], ["C", "2i", 0.3606, 0.0187, 0.6467], ["C", "2i", 0.3751, 0.1131, 0.7682], ["C", "2i", 0.4379, 0.8939, 0.6072], ["C", "2i", 0.4556, 0.0525, 0.196], ["C", "2i", 0.4718, 0.0729, 0.8459], ["C", "2i", 0.4718, 0.1432, 0.3147], ["H", "2i", 0.01, 0.955, 0.383], ["H", "2i", 0.047, 0.5, 0.842], ["H", "2i", 0.049, 0.711, 0.648], ["H", "2i", 0.066, 0.405, 0.923], ["H", "2i", 0.071, 0.881, 0.237], ["H", "2i", 0.095, 0.907, 0.838], ["H", "2i", 0.107, 0.837, 0.345], ["H", "2i", 0.112, 0.17, 0.041], ["H", "2i", 0.162, 0.416, 0.616], ["H", "2i", 0.171, 0.539, 0.435], ["H", "2i", 0.222, 0.545, 0.897], ["H", "2i", 0.27, 0.279, 0.568], ["H", "2i", 0.297, 0.04, 0.593], ["H", "2i", 0.347, 0.458, 0.676], ["H", "2i", 0.359, 0.362, 0.015], ["H", "2i", 0.364, 0.594, 0.311], ["H", "2i", 0.383, 0.072, 0.136], ["H", "2i", 0.419, 0.218, 0.335], ["H", "2i", 0.423, 0.841, 0.53], ["H", "2i", 0.449, 0.519, 0.117], ["H", "2i", 0.491, 0.14, 0.928], ["P", "2i", 0.1713, 0.2932, 0.7553], ["N", "2i", 0.3042, 0.2405, 0.8185], ["N", "2i", 0.3784, 0.4216, 0.0945]]}}, "values": {"formation_energy_eV_per_atom": -0.097, "energy_above_hull_meV_per_atom": 122, "cohesive_energy_eV_per_atom": 4.66, "band_gap_eV": 3.59, "gap_is_direct": false, "least_direct_gap_eV": 3.61, "density_g_per_cm3": 1.21, "volume_Å3_per_atom": 9.18, "magnetic_order": "none", "covalent_groups_of_non_metals_per_formula_unit": {"C6H7N": 1, "C9H14NP": 1}, "dimensions_of_bonding": 0, "is_polar": false, "nearest_neighbours_Å": {"H–N": 1.02, "C–H": 1.08, "C–N": 1.36, "P–N": 1.59}, "neighbours": {"C1, C2, C4, C6, C9, C10, C12, C13, C14 and C15": "1 H at 1.08 to 1.09 Å and 2 C at 1.38 to 1.41 Å (C–C–C 118 to 121°)", "C3, C5 and C7": "3 H at 1.09 Å and 1 P at 1.79 to 1.81 Å", "C8 and C11": "1 N at 1.36 to 1.38 Å and 2 C at 1.41 Å", "H1, H2, H3, H4, H5, H6, H7, H8, H9, H10, H11, H12, H13, H14, H16, H17, H18, H19 and H21": "1 C at 1.08 to 1.09 Å", "H15": "1 N at 1.02 Å, facing 1 N at 1.97 Å (N–H···N 175°)", "H20": "1 N at 1.02 Å, facing 1 N at 2.03 Å (N–H···N 171°)", "P": "1 N at 1.59 Å and 3 C (1 at 1.79, 1 at 1.80 and 1 at 1.81 Å)", "N1": "1 C at 1.38 Å and 1 P at 1.59 Å (C–N–P 129°)", "N2": "2 H at 1.02 Å (116° apart) and 1 C at 1.36 Å"}, "lowest_mixture_of_other_formulas": [{"formula": "CH4", "space_group": "I-43m", "share_of_atoms": 0.641, "formation_energy_eV_per_atom": -0.258, "structure_is_from": "the Materials Project"}, {"formula": "C", "share_of_atoms": 0.256}, {"formula": "PN2H", "space_group": "P2_12_12_1", "share_of_atoms": 0.103, "formation_energy_eV_per_atom": -0.521, "structure_is_from": "the Materials Project"}], "energy_above_that_mixture_meV_per_atom": 122}, "measured": ["The calculation began from the structure of COD 2001327 (Abboud et al., Acta Crystallographica C, 1993, doi:10.1107/S0108270193002343)."], "notes_on_the_results": {"notes": ["Its volume ends 8% smaller than in the measured structure from which it began. The calculation leaves out thermal and zero-point expansion.", "The strongest bonds, judged by their lengths, form separate C₉H₁₄PN and C₆H₇N groups, and the shortest contact between those is H–N at 1.97 Å. Between atoms other than H it is N–N at 2.98 Å.", "Without a learned potential's first steps, DFT ends in a similar structure, which isn't clearly lower.", "No moments survive from a start with parallel spins.", "The band gap is indirect, from the zone-boundary point k = (0, 0, 0.5) to a point near k = (0.13, 0.2, 0.1). At their nearest, the two edges' k-points lie 0.26 Å⁻¹ apart. The least direct gap lies at a point near k = (0.08, 0.09, 0.28). Here k is in the reciprocal axes of the conventional cell."]}, "run_times": {"relaxation_and_ground_state": ["The learned potential PET-MAD, first guess at the structure, which DFT may not use (78 atoms): 72 s on 4 vCPUs (AMD EPYC).", "r²SCAN+rVV10 single point, 2 runs (78 atoms, 18 k-points, spin-polarised): 12 to 13 s each on 16 vCPUs (AMD EPYC).", "r²SCAN+rVV10 relaxation, 5 runs (78 atoms): from 20 s (12 k-points, 10 steps) to 52 s (18 k-points, 13 steps) on 16 vCPUs, summing to 2.7 min.", "r²SCAN+rVV10 single point with band energies, 3 runs (78 atoms, 18 k-points): from 13 s (bands at 15 k-points) to 56 s (bands at 96 k-points) on 16 vCPUs (Intel Xeon), summing to 1.8 min.", "Together these used 82 vCPU-minutes."]}}